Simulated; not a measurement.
{"formula": "Ga2AlSn", "space_group": "R-3m", "property": "relaxed structure and formation energy", "method": {"name": "r²SCAN", "program": "dft", "known_error": "On alloys and other crystals with few anions or none in our tests, it missed measured formation enthalpies by 0.05 eV per atom and volumes by 1.5% on average. Its competing phases and elements may have used any of our builds. Put on one zero, their energies agreed within 0.13 meV per atom in nine of ten, but about one magnetic run in fifty ended in another state."}, "notes": ["The values with spin–orbit coupling rest on a further run, with no atom moved. All the others leave it out.", "The hull is built from a list of measured and predicted phases of these elements, in the same method. Most of those were relaxed by a learned potential and then loosely by DFT, which in a few left the potential's cell as it was.", "The states at the Fermi level are averaged over about 0.1 eV.", "The formation energy is relative to α-Ga, fcc Al and grey Sn.", "Our list of phases has no other structure of this formula, so none was compared.", "r²SCAN puts grey tin, the reference for Sn, about 0.1 eV per atom too far below white tin, the metal (against the real difference in Mehl et al., arXiv:2010.07168). So a metal's formation energy can be about 0.1 eV too high for each Sn atom, as our fit to measured intermetallics also finds, with a wide scatter. That changes its energy above the hull only where elemental Sn is a competing phase."], "values": {"formation_energy_eV_per_atom": 0.13, "energy_above_hull_meV_per_atom": 130, "cohesive_energy_eV_per_atom": 3.0, "band_gap_eV": 0.0, "states_at_fermi_level_per_eV_per_atom": 0.4, "unenhanced_sommerfeld_coefficient_mJ_per_K2_per_mol_of_atoms": 0.93, "density_g_per_cm3": 5.89, "volume_Å3_per_atom": 20.09, "magnetic_order": "none", "formation_energy_with_spin_orbit_eV_per_atom": 0.131, "band_gap_with_spin_orbit_eV": 0.0, "states_at_fermi_level_with_spin_orbit_per_eV_per_atom": 0.39, "dimensions_of_bonding": 3, "is_polar": false, "nearest_neighbours_Å": {"Ga–Al": 2.73, "Ga–Sn": 2.79}, "neighbours": {"Ga": "3 Al at 2.73 Å, 1 Sn at 2.79 Å and 6 Ga at 3.09 Å", "Al": "6 Ga at 2.73 Å and 6 Al at 3.09 Å [cuboctahedron]", "Sn": "2 Ga at 2.79 Å (180° apart) and 6 Sn at 3.09 Å"}, "lowest_mixture_of_other_formulas": [{"formula": "Ga", "share_of_atoms": 0.5}, {"formula": "Al", "share_of_atoms": 0.25}, {"formula": "Sn", "share_of_atoms": 0.25}], "energy_above_that_mixture_meV_per_atom": 130}, "structure": {"cell": {"a": 3.089, "c": 29.177}, "sites": [["Ga", "6c", 0, 0, 0.4042], ["Al", "3a", 0, 0, 0], ["Sn", "3b", 0, 0, 0.5]], "relaxed_in": "r²SCAN", "before_relaxation": {"source": "a calculated one from the Alexandria database", "space_group": "C2/m", "cell": {"a": 5.561, "b": 2.996, "c": 10.2, "beta": 98.53}, "sites": [["Ga", "4i", 0.3929, 0, 0.215], ["Al", "2a", 0, 0, 0], ["Sn", "2d", 0, 0.5, 0.5]]}}, "notes_on_the_results": {"notes": ["DFT reaches this structure both by itself and after a learned potential has taken the relaxation's first steps. No distortion of lower symmetry was looked for, except any that an order of spins or orbitals brings, so the crystal may be unstable against one.", "The crystal's relaxation began in space group C2/m with 4 atoms in the primitive cell, and ended within 0.03 Å of the higher symmetry of space group R-3m.", "No moments survive from a start with parallel spins."]}, "run_times": {"relaxation_and_ground_state": ["The learned potential PET-MAD, first guess at the structure, which DFT may not use (4 atoms): 11 s on 4 vCPUs (Intel Xeon).", "r²SCAN single point, 4 runs (4 atoms): from 5 s (432 k-points, light settings) to 8 s (432 k-points, spin-polarised, light settings) on 4 vCPUs (AMD EPYC), summing to 29 s.", "r²SCAN relaxation, 2 runs (4 atoms): 12 s (192 k-points, 7 steps) and 25 s (432 k-points, 10 steps) on 4 vCPUs (AMD EPYC).", "r²SCAN relaxation (4 atoms, 3,125 k-points, 7 steps): 13 s on 16 vCPUs (AMD EPYC).", "r²SCAN single point with band energies (4 atoms, 675 k-points, bands at 276 k-points): 11 s on 4 vCPUs (AMD EPYC).", "r²SCAN single point with density of states (4 atoms, 2,000 k-points): 16 s on 4 vCPUs (AMD EPYC).", "r²SCAN+SOC single point with density of states (4 atoms, 2,000 k-points): 18 s on 16 vCPUs (AMD EPYC).", "Together these used 15 vCPU-minutes."]}}